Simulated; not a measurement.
{"formula": "ZnV2O6", "space_group": "Pbcn", "property": "point defect", "of": {"defect": "V vacancy"}, "method": {"name": "HSE06 supercell at one k-point, with the atoms held where r²SCAN left them after a search in PBEsol, and corrected for its size", "program": "VASP 6.6.1, with our DFT code for the band gap and the permittivities, and pydefect 0.10.1 for the correction", "known_error": "This sort of defect wasn't checked systematically, but donors' levels deeper than 0.1 eV were 0.3 eV from measured ones on average, and anion vacancies' 0.5 eV."}, "notes": ["Charges from +1 to −5 were calculated, in a supercell of 144 atoms whose images lie 11.1 Å apart. There, at one mean-value k-point, away from Γ, VASP relaxed 69 defect structures with PBEsol, and then, with r²SCAN, the best at each charge that the defect held. A relaxation stops, often at its first step in the second functional, once it is predicted to gain under 4 meV more in the first or 8 meV in the second, and that gain is counted. One that runs out of steps may have up to 50 meV left. The size correction (after Kumagai and Oba) uses a static permittivity of 22 to 34 by axis.", "At a charge of −3 or above, the vacancy's holes can bond the anions around it in many ways. So further starting structures brought those anions together, or moved one towards the empty site. The most promising new structures, if any, were also relaxed in r²SCAN, and count where it finds them clearly lower. A still lower one isn't ruled out.", "Only the nearest neighbours are listed, so longer bonds may be left out.", "In such a compound of V, HSE06's gap may be too wide as well as too narrow, and the levels' depths err with it.", "The remaining notes are on the crystal's structure and ground state.", "In our tests on thirteen oxides of pentavalent V, the gap in r²SCAN was from 13% narrower than the measured one to 30% wider, and more often wider."], "caution": "Some of these results are doubtful; see the notes after them.", "values": {"host_band_gap_eV": 3.51, "stable_charges": null, "transition_levels": [{"charges": "+1/0", "above_valence_band_eV": 0.27, "below_conduction_band_eV": 3.24}, {"charges": "0/-1", "above_valence_band_eV": 2.16, "below_conduction_band_eV": 1.35}, {"charges": "-1/-2", "above_valence_band_eV": 2.43, "below_conduction_band_eV": 1.08}, {"charges": "-2/-4", "above_valence_band_eV": null, "below_conduction_band_eV": null}]}, "structure": {"cell": {"a": 13.515, "b": 5.589, "c": 4.778}, "sites": [["Zn", "4c", 0, 0.188, 0.25], ["V", "8d", 0.1627, 0.3158, 0.7464], ["O", "8d", 0.0837, 0.1247, 0.5988], ["O", "8d", 0.0984, 0.3997, 0.0516], ["O", "8d", 0.2467, 0.3644, 0.4046]], "relaxed_in": "r²SCAN", "starting_structure": "a calculated one from the Materials Cloud three-dimensional crystals database, as copied in the data set Massive Atomic Diversity"}, "ground_state": {"method": "r²SCAN", "program": "our DFT code", "energy_above_hull_meV_per_atom": 11, "magnetic_order": "none"}, "notes_on_the_results": {"notes": ["VASP then ran HSE06 on eight of the defect's structures and on the perfect cell, with the atoms held. Those are the states that were stable in r²SCAN or might become so, and the hybrid hasn't tested any other charge. The valence-band top is the perfect cell's highest level, moved by r²SCAN's step from its k-point to the true top, and the gap of 3.5 eV is HSE06's by our DFT code.", "The study in r²SCAN has these doubts. The closed shell at a charge of −3 came out unstable beside a stable open one, from whose structure it wasn't started. So a lower form or spin of it may have been missed, and its energy and levels aren't settled. The hybrid ran only on its structures, so a level beside a charge of −3 isn't settled here either.", "As the Fermi level rises through the gap, the defect's charge seems to go from +1 to 0, then −1, then −2, then −4. (+1/0) lies 0.27 eV above the valence-band top and 3.24 eV below the conduction-band bottom. (0/−1) lies 2.16 eV above the valence-band top and 1.35 eV below the conduction-band bottom. (−1/−2) lies 2.43 eV above the valence-band top and 1.08 eV below the conduction-band bottom. (−2/−4) isn't settled, and came out 2.56 eV above the valence-band top and 0.95 eV below the conduction-band bottom. It takes more than one electron at once (negative U), and there the charge −3 lies 0.28 eV higher.", "Counting from the valence-band top, the study from r²SCAN's energies, in the same gap, has (+1/0) at 0.70 eV; (0/−1) at 2.05 eV; (−1/−2) at 2.31 eV; (−2/−4) at 2.43 eV; (−4/−5) at 3.26 eV. Not all of that study's levels are settled.", "At a charge of −4, with one unpaired electron and 88% of the atoms' spin on one O, its 4 nearest O (at first 1.67 to 2.01 Å away) move about 0.2 Å outwards. At a charge of −2, with one unpaired electron and 86% of the atoms' spin on two O, one O atom nearby moves 1.2 Å, and then has 1 O at 1.32 Å. At a charge of −1, one O atom nearby moves 1.8 Å, into the empty site, and then has 2 O at 1.41 to 1.48 Å. At a charge of 0, with one unpaired electron and 79% of the atoms' spin on two O, one O atom nearby moves 1.7 Å, into the empty site, and then has 2 O at 1.34 to 1.37 Å. At a charge of +1, one O atom nearby moves 1.6 Å, into the empty site, and then has 2 O at 1.30 Å.", "At a charge of +1, HSE06 leaves a force of 1.6 eV/Å, net of any in the perfect cell, on an atom, so that state might gain up to some tenths of an eV by relaxing.", "The remaining notes are on the crystal's structure and ground state.", "Another structure of this formula, one from the Materials Project in space group C2/m, lies 6 meV per atom below the crystal."]}, "run_times": {"this_property": ["Our DFT code, r²SCAN single point (36 atoms, 24 k-points): 17 s on 4 vCPUs (AMD EPYC).", "Our DFT code, HSE06 single point with band energies (36 atoms, 24 k-points, bands at 6 k-points): 4.4 min on 16 vCPUs (AMD EPYC).", "Our DFT code, r²SCAN single point with band energies (36 atoms, 64 k-points, bands at 4 k-points): 8 s on 16 vCPUs (AMD EPYC).", "Our DFT code, r²SCAN DFPT Γ-point phonons, permittivity and Born charges with their ground state (36 atoms, 40 k-points, further k-points of its own for the field's response): 1.8 min on 16 vCPUs (AMD EPYC).", "pydefect, finite-size charge corrections, 95 runs: 2 to 8 s each on 4 vCPUs, summing to 5.1 min.", "Its runs, timed or not, include those on the perfect crystal, and the semilocal search for the defect's structures."]}}